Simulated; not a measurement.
{"formula": "Ta9O21(AsO4)", "space_group": "I-4", "property": "refractive index and optical absorption", "method": {"name": "r²SCAN by independent particles, moved to HSE06's gap, without excitons, local fields, phonons or spin–orbit coupling", "program": "dft", "known_error": "In our tests on 54 crystals with direct gaps over 1.2 eV, it missed the refractive index measured below the gap by 3% on average, while Abbe numbers were about a quarter too high, and absorption near the edge was often only half the measured."}, "notes": ["The onsets share the error of HSE06's gap. In our tests on 35 oxides of early transition metals to which it gave over 4 eV, HSE06's gap was always wider than the measured one, mostly an edge of absorption, by 1.0 eV on average.", "Coordinates of k are in the reciprocal axes of the conventional cell.", "The remaining notes are on the crystal's structure and ground state.", "In a wide-gap oxide of Ti, V, Nb, Ta, Mo or W, the gap in r²SCAN is typically 0 to 15% below the measured edge of absorption, by our tests."], "values": {"refractive_index_at_long_wavelengths": 2.05, "electronic_permittivity": 4.2, "refractive_index_at_589_nm": 2.1, "refractive_index_at_589_nm_by_polarisation": {"across c": 2.12, "along c": 2.07}, "birefringence_at_long_wavelengths": 0.049, "birefringence_at_589_nm": 0.053, "abbe_number": 28, "onset_of_direct_absorption_at_1_per_μm_eV": 4.91, "onset_above_band_gap_eV": 0.54, "onset_of_direct_absorption_at_10_per_μm_eV": 5.24, "direct_absorption_at_589_nm_per_μm": 0, "efficiency_of_an_ideal_solar_cell_0.5_μm_thick_by_direct_absorption_percent": 0.0}, "structure": {"cell": {"a": 15.696, "c": 3.829}, "sites": [["Ta", "2a", 0, 0, 0], ["Ta", "8g", 0.1043, 0.22, 0.9957], ["Ta", "8g", 0.1174, 0.6752, 0.9991], ["As", "2c", 0, 0.5, 0.25], ["O", "2b", 0, 0, 0.5], ["O", "8g", 0.0106, 0.7205, 0.9954], ["O", "8g", 0.052, 0.1159, 0.9986], ["O", "8g", 0.0536, 0.427, 0.4857], ["O", "8g", 0.1133, 0.2524, 0.4947], ["O", "8g", 0.1468, 0.6579, 0.5061], ["O", "8g", 0.1758, 0.7825, 0.0113]], "relaxed_in": "r²SCAN", "starting_structure": "a guess, made by putting other elements into another crystal's structure, and relaxing or resizing it with learned potentials"}, "ground_state": {"method": "r²SCAN", "program": "dft", "energy_above_hull_meV_per_atom": 0, "magnetic_order": "none"}, "notes_on_the_results": {"notes": ["Every transition is moved up by 1.01 eV, which makes the least direct gap 4.40 eV, as in HSE06. The band gap in HSE06 is 4.37 eV, and without phonons nothing is absorbed between the two.", "The transition across r²SCAN's least direct gap, at a point near k = (1, 0, 0.24), is forbidden or nearly so: its Kane energy 2|p|²/m is under 0.01 eV. The first transition at that point whose mean Kane energy is 1 eV or more lies 1.16 eV higher.", "Direct absorption that is under 1 per μm, but can still matter in a thick piece, begins at the least direct gap of 4.40 eV.", "Some polarisation reaches 1 per μm at 4.90 eV, and at 5.01 eV all of them do, a spread of 0.10 eV. By axis, it is first reached at 4.90 eV across c and 5.01 eV along c.", "Up to 11 eV, the mean ε₂, smoothed by 0.1 eV, has peaks of 6.5 at 5.9 eV and 6.6 at 7.1 eV."]}, "run_times": {"this_property": ["HSE06 single point with band energies (35 atoms, 24 k-points, bands at 6 k-points): 82 s on 16 vCPUs (AMD EPYC).", "r²SCAN single point with independent-particle optics (35 atoms, 40 k-points, 288 bands, k·p interpolation between the k-points): 3.4 min on 4 vCPUs (AMD EPYC).", "r²SCAN single point with independent-particle optics (35 atoms, 40 k-points, 1 k-point for the optics, 99 empty bands): 89 s on 4 vCPUs (AMD EPYC).", "Together these used 42 vCPU-minutes."]}}